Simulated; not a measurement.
{"formula": "BaSb2B4O12", "space_group": "C2/c", "property": "lattice thermal conductivity", "of": {"temperature_K": 600}, "method": {"name": "the phonons' Boltzmann equation with three-phonon, four-phonon and isotope scattering, and wave-like tunnelling between branches, on forces from r²SCAN", "program": "The DFT code, phono3py 4.13 and FourPhonon 1.3, with our own scripts for the force constants", "known_error": "In our test of r²SCAN near 300 K on 7 crystals with such strongly damped phonons, it was typically a factor of 1.4 from the measured value, and mostly too low."}, "notes": ["The conductivity is a mean over directions, for the perfect lattice as it is at 0 K, whether or not that survives to this temperature.", "The force constants were fitted to the forces in 70 randomly displaced supercells, with Born charges found by perturbation theory with r²SCAN.", "The strongest bonds set the cubic forces' share, which says little of a loosely held atom.", "The carriers' medians are weighted by the heat that each mode carries, and that of the free path needn't be the product of the other two. These medians follow whichever modes still carry the heat, so more scattering can raise them.", "Branches are counted from the lowest at each wavevector.", "The phonons' mesh has 126 wavevectors, and a listed mode's share of the heat is that of all its equivalent wavevectors together. The modes nearest Γ also stand for the longer waves that the mesh misses, so their shares, and those of the lowest frequencies, depend on the mesh. The four-phonon rates are sampled at random, so the lifetime and share of a mode that is scattered mostly that way can be far off.", "Tunnelling between branches is in the conductivity, and is left out of the shares of the heat and of the medians.", "The grains' walls are taken to scatter every phonon. The values by axis within one grain have the bulk crystal's tunnelling.", "Wavevectors q are in the reciprocal axes of the conventional cell. After ≡ comes the shortest equivalent one.", "The values leave out spin–orbit coupling.", "The remaining notes are on the crystal's structure and ground state.", "The gap in r²SCAN is typically 20 to 30% too narrow, by our tests."], "caution": "Some of these results are doubtful; see the notes after them.", "values": {"conductivity_W_per_m_K": 1.6, "conductivity_by_axis_W_per_m_K": {"a": 2.1, "b": 1.3, "c": 1.4}, "principal_conductivities_W_per_m_K": [1.3, 1.3, 2.1], "isotopically_pure_conductivity_W_per_m_K": 1.6, "conductivity_in_100_nm_grains_W_per_m_K": 1.4, "conductivity_by_axis_within_one_100_nm_grain_W_per_m_K": {"a": 1.8, "b": 1.2, "c": 1.2}, "frequency_below_which_heat_is_carried_in_100_nm_grains_cm-1": {"50%": 69, "90%": 309}, "percent_of_heat_by_the_lowest_three_branches_in_100_nm_grains": 38, "lattice_thermal_diffusivity_mm2_per_s": 0.54, "isochoric_heat_capacity_MJ_per_m3_K": 2.93, "heat_carriers": {"median_free_path_nm": 6.1, "median_speed_km_per_s": 2.4, "median_lifetime_ps": 2.6, "percent_of_heat_capacity_that_carries_half_the_heat": 0.63}, "frequency_below_which_heat_is_carried_cm-1": {"50%": 57, "90%": 281}, "percent_of_heat_by_frequency_cm-1": {"0 to 50": 46, "50 to 100": 25, "100 to 150": 11, "150 to 200": 4, "200 to 250": 3, "250 to 300": 3, "300 to 350": 2, "350 to 400": 0, "400 to 450": 1, "450 to 500": 1, "over 500": 5}, "percent_of_heat_by_branch": {"1": 23, "2": 15, "3": 6, "4": 12, "5": 5, "6": 3, "7 to 114": 36}, "modes_that_carry_the_most_heat": [{"branch": 1, "at": "q = (0, 0, 1/3)", "equivalent_wavevectors": 2, "frequency_cm-1": 31, "speed_km_per_s": 4.7, "lifetime_ps": 10, "percent_of_heat": 7.4}, {"branch": 4, "at": "q = (1/7, 0, 0)", "equivalent_wavevectors": 2, "frequency_cm-1": 47, "speed_km_per_s": 6.1, "lifetime_ps": 8.8, "percent_of_heat": 6.1}, {"branch": 1, "at": "q = (1/7, 0, 0)", "equivalent_wavevectors": 2, "frequency_cm-1": 19, "speed_km_per_s": 3.7, "lifetime_ps": 21, "percent_of_heat": 5.2}, {"branch": 1, "at": "q = (1/7, 0, −1/3)", "equivalent_wavevectors": 2, "frequency_cm-1": 27, "speed_km_per_s": 3.7, "lifetime_ps": 11, "percent_of_heat": 4.3}, {"branch": 2, "at": "q = (1/7, 0, 0)", "equivalent_wavevectors": 2, "frequency_cm-1": 30, "speed_km_per_s": 4.2, "lifetime_ps": 13, "percent_of_heat": 4.1}, {"branch": 2, "at": "q = (0, 0, 1/3)", "equivalent_wavevectors": 2, "frequency_cm-1": 34, "speed_km_per_s": 3.3, "lifetime_ps": 8.9, "percent_of_heat": 3.1}, {"branch": 4, "at": "q = (0, 1/3, 0)", "equivalent_wavevectors": 2, "frequency_cm-1": 57, "speed_km_per_s": 4.6, "lifetime_ps": 3.7, "percent_of_heat": 2.2}, {"branch": 2, "at": "q = (1/7, 1/3, 0)", "equivalent_wavevectors": 4, "frequency_cm-1": 45, "speed_km_per_s": 2.9, "lifetime_ps": 5.8, "percent_of_heat": 2.2}], "heat_capacity_weighted_anharmonic_linewidth_percent_of_frequency": 4.1, "that_linewidth_without_four_phonon_scattering_percent": 2.6, "cubic_forces_at_classical_thermal_displacements_percent_of_harmonic": 18, "four_phonon_percent_of_heat_carrying_phonons_scattering": 23, "tunnelling_percent_of_conductivity": 35}, "structure": {"cell": {"a": 6.982, "b": 11.857, "c": 11.108, "beta": 102.64}, "sites": [["Ba", "4e", 0, 0.5339, 0.25], ["Sb", "4c", 0.25, 0.25, 0], ["Sb", "4e", 0, 0.1924, 0.25], ["B", "8f", 0.1175, 0.0273, 0.8915], ["B", "8f", 0.1482, 0.1719, 0.6203], ["O", "8f", 0.0279, 0.2617, 0.5872], ["O", "8f", 0.0768, 0.0621, 0.6232], ["O", "8f", 0.1531, 0.3186, 0.3423], ["O", "8f", 0.1627, 0.0768, 0.3543], ["O", "8f", 0.1939, 0.1824, 0.1486], ["O", "8f", 0.2255, 0.4049, 0.0624]], "relaxed_in": "r²SCAN", "starting_structure": "a measured one from the Crystallography Open Database"}, "ground_state": {"method": "r²SCAN", "program": "dft", "energy_above_hull_meV_per_atom": 0, "magnetic_order": "none"}, "notes_on_the_results": {"notes": ["The direction of the lowest principal value lies along b.", "The conductivity would be 24% higher without four-phonon scattering, and unchanged in the relaxation-time approximation.", "Our own correction for the longest sound waves, which phono3py's mesh samples poorly, gives 11% of the conductivity.", "Tunnelling isn't calculated again for the mean values without four-phonon scattering, with one isotope of each element and in grains, but is held at 0.55 W/(m K).", "By the fitted force constants, the lowest optical mode at Γ is 44 cm⁻¹, moving the atoms mostly along c, with 73% of its kinetic energy on Ba and 16% on Sb; and the lowest mode of the waves that double the cell, at the zone-boundary point q = (1, 0, 0) ≡ (0, 1, 0), is 36 cm⁻¹, moving the atoms mostly along c, with 92% of its kinetic energy on Ba. Under 40 cm⁻¹ the fit can be off by tens of cm⁻¹, and can hide a weak instability.", "At 600 K its phonons are strongly damped. Heat then also shifts their frequencies, which is left out, and can change the value by a third or more.", "A separate calculation of its harmonic spectrum, by frozen waves, found no imaginary mode at its own wavevectors."]}, "run_times": {"this_property": ["Drawing of randomly displaced supercells: 5 s on 4 vCPUs (Intel Xeon).", "r²SCAN single point, 72 runs: from 9 s (114 atoms, 2 k-points) to 48 s (190 atoms, 4 k-points) on 16 vCPUs (AMD EPYC), summing to 23 min.", "r²SCAN single point, 2 runs (114 atoms, 1 k-point): 21 s each on 4 vCPUs (AMD EPYC).", "r²SCAN DFPT permittivity and Born charges with their ground state (38 atoms, 24 k-points, further k-points of its own for the field's response): 29 s on 16 vCPUs (AMD EPYC).", "phono3py and FourPhonon, phonon Boltzmann transport with three-phonon scattering and randomly sampled four-phonon processes, after a fit of force constants to given forces (38 atoms, 126 three-phonon q-points): 15 min on 16 vCPUs (Intel Xeon).", "Together these used 10 vCPU-hours."]}}